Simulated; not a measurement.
{"formula": "SiC", "space_group": "F-43m", "property": "Seebeck coefficient against doping and temperature", "of": {"carriers": "electrons"}, "method": {"name": "Boltzmann equation at a constant relaxation time, on r²SCAN's bands with spin–orbit coupling", "program": "The DFT code and BoltzTraP2 26.3.1", "known_error": "In our only tests with gaps over 1 eV in r²SCAN, on three oxides and TiCoSb, whose gaps reach 2.2 eV, it fell short of all 14 measured coefficients, typically by a third."}, "notes": ["BoltzTraP2 interpolated the bands from 262 k-points that symmetry leaves distinct, and misses further points near the edges by about 2 meV.", "Each mass is that of one parabolic band with as many electrons and the same conductivity or Seebeck coefficient.", "While one sign of carrier conducts, the coefficient depends on how the relaxation time changes with energy, and not on its length. The second set of values has scattering in proportion to the density of states, which in doped crystals missed measurements by more, nearly always falling short, and sometimes had the wrong sign.", "The highest power factor is sought among the dopings of 10¹⁷ to 10²¹ per cm³ that give the coefficient the carriers' own sign, and leave the Fermi level within 0.5 eV of the gap.", "Doping only moves the Fermi level in the static crystal's bands, which is crude at 10²¹ per cm³. Phonon drag and polarons are left out, and whether the crystal can be so doped or so heated isn't calculated.", "The remaining notes are on the crystal's structure and ground state.", "The gap in r²SCAN is typically 20 to 30% too narrow, by our tests."], "caution": "Some of these results are doubtful; see the notes after them.", "values": {"net_doping_per_cm3": [1e+18, 1e+19, 1e+20, 1e+21], "seebeck_coefficient_microvolt_per_K": {"300 K": [-442, -248, -89, -21], "600 K": [-532, -335, -153, -42], "900 K": [-585, -387, -198, -62]}, "seebeck_coefficient_with_scattering_by_density_of_states_microvolt_per_K": {"300 K": [-392, -204, -61, -11], "600 K": [-484, -288, -114, -22], "900 K": [-536, -339, -154, -34]}, "conductivity_over_relaxation_time_1e18_per_ohm_m_s": {"300 K": [0.095, 0.95, 9.2, 80], "600 K": [0.093, 0.92, 9.1, 80], "900 K": [0.09, 0.9, 8.9, 79]}, "undoped_seebeck_coefficient_microvolt_per_K": {"900 K": -363}, "undoped_seebeck_coefficient_with_scattering_by_density_of_states_microvolt_per_K": {"900 K": -907}, "undoped_conductivity_over_relaxation_time_1e18_per_ohm_m_s": {"900 K": 0.00047}, "undoped_carriers_of_each_sign_per_cm3": {"900 K": 3600000000000000.0}, "fermi_level_above_the_conduction_band_bottom_eV": {"300 K": [-0.07, 0.0, 0.11, 0.5], "600 K": [-0.19, -0.07, 0.09, 0.5], "900 K": [-0.33, -0.15, 0.06, 0.49]}, "conductivity_mass_in_electron_masses": {"300 K": [0.3, 0.3, 0.3, 0.35], "600 K": [0.3, 0.3, 0.31, 0.35], "900 K": [0.31, 0.31, 0.32, 0.36]}, "seebeck_mass_in_electron_masses": {"300 K": [0.67, 0.67, 0.67, 0.7], "600 K": [0.67, 0.67, 0.68, 0.71], "900 K": [0.68, 0.68, 0.68, 0.71]}, "highest_power_factor_over_relaxation_time_1e10_W_per_m_K2_s": {"300 K": 7.8, "600 K": 21, "900 K": 39}, "doping_at_that_power_factor_per_cm3": {"300 K": 4e+19, "600 K": 1e+20, "900 K": 2e+20}, "seebeck_coefficient_at_that_power_factor_microvolt_per_K": {"300 K": -136, "600 K": -135, "900 K": -136}, "gap_of_these_bands_eV": 1.71}, "structure": {"cell": {"a": 4.356}, "sites": [["Si", "4a", 0, 0, 0], ["C", "4c", 0.25, 0.25, 0.25]], "relaxed_in": "r²SCAN", "starting_structure": "a measured one from the Crystallography Open Database"}, "ground_state": {"method": "r²SCAN", "program": "dft", "energy_above_hull_meV_per_atom": 0, "magnetic_order": "none"}, "notes_on_the_results": {"notes": ["The bands have a gap of 1.71 eV, against a gap of 1.71 eV without spin–orbit coupling.", "Within 0.3 eV of their bottom, the conduction bands have minima at X (3 valleys). Valleys with a barrier of under 15 meV between them count as one.", "The undoped values hang on the gap, and the coefficient above all on the assumption that electrons and holes have the same relaxation time. At 900 K they hold only for a perfect crystal, since a real one's defects can outnumber so few carriers. At 900 K the coefficient can be tens of μV/K off, since the sums count no state over 18 kT from the Fermi level. At 300 and 600 K the gap is too wide for the sums to give them.", "The remaining notes are on the crystal's structure and ground state.", "One structure of this formula that might lie lower, SiC (space group R3m, with 98 atoms in its primitive cell), went uncalculated, so the energy above the hull may be too low."]}, "run_times": {"this_property": ["r²SCAN+SOC single point with band energies, 4 runs (2 atoms, 432 k-points): from 2 s (bands at 72 k-points) to 4 s (bands at 113 k-points) on 4 vCPUs, summing to 11 s.", "BoltzTraP2, band interpolation and Boltzmann transport (2 atoms, 8 bands, 262 irreducible k-points): 50 s on 4 vCPUs (AMD EPYC).", "BoltzTraP2, band interpolation and search for valleys (2 atoms, 8 bands, 262 irreducible k-points): 58 s on 4 vCPUs (AMD EPYC).", "Together these used 7.9 vCPU-minutes."]}}